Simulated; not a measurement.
{"material": "amorphous Si₅₇Ca₂₇Ge₁₆ oxide", "family": "silicate glasses and oxynitrides", "design": {"base": "Si", "second": "Ca", "second_percent": 27, "third": "Ge", "third_percent": 16, "fourth": null, "fourth_percent": 0, "nitrogen": 0}, "nominal_atomic_percent": {"Ca": 9.89, "Ge": 5.86, "O": 63.37, "Si": 20.88}, "method": "One cell of this glass, which learned potentials quenched from the melt and DFT then relaxed. One cell's values scatter about the glass's. Springs kept the hot anions from pairing. So fast a quench leaves more disorder than a real glass has, and the composition may really crystallise or unmix. VASP then calculated the cells in r²SCAN+rVV10 at one k-point, without spin. A cell counts as relaxed if no force is over 0.15 eV/Å. A learned potential proposes how the ions follow a strain or a field, and directions in which it slides are pinned. That can leave one cell's modulus a fifth too high. The moduli are Voigt's averages, an upper bound. Neighbours are counted within 1.32 times the cation's usual distance to its three nearest anions, and their means are over the cations. The mean bond length averages each kind of bond's median. The formation energy is from the elements' crystals and molecules, whose runs had their own cutoff and k-meshes, with no correction. The electrons' responses are plain r²SCAN's. The spectrum is of independent electrons on a finer mesh, with the empty bands raised by HSE06's shift. Tauc's line is fitted where α is 30,000 to 200,000 per cm, and no gap is given where it ends well below the cells' lowest transitions. The index is at 633 nm, from ε∞ in a finite field, with that spectrum's dispersion.", "check_against_measurements": {"summary": "Against measurements on dense films and bulk glasses of oxides and oxynitrides, this method's mean error, and its root-mean-square error in a change, were: density 1% low and 5% (45 cases); Young's modulus 18% low and 21% (29 cases); index 1% high and 3% (34 cases); dielectric constant κ 3% low and 37% (76 cases); Tauc gap 13% low and 23% (31 cases, and 1 with no value). Over amorphous materials of all sorts, they were 1% high and 2% for 50 bond lengths, and 1% high and 13% for 53 coordination numbers. No formation energy or thermal conductivity was compared.", "properties": {"density": {"bar": "met", "least_change_taken_as_resolved": "12%"}, "Young's modulus": {"bar": "missed, with an error in a change of 21% (23% among films), against a bar of 11% and 64% for predicting no change", "least_change_taken_as_resolved": "26%"}, "refractive index": {"bar": "missed, with an error in a change of 4.1% among films, against a bar of 3.5% and 19% for predicting no change", "least_change_taken_as_resolved": "7%"}, "dielectric constant κ": {"bar": "missed, with an error in a change of 37% (45% among films), against a bar of 15% and 90% for predicting no change", "least_change_taken_as_resolved": "45%"}, "Tauc gap": {"bar": "missed, with an error in a change of 23%, against a bar of 9% and 39% for predicting no change", "least_change_taken_as_resolved": "26%"}, "mean bond length": {"bar": "missed, with an error in a change of 2.7% among films, against a bar of 2% and 22% for predicting no change", "least_change_taken_as_resolved": "4%"}, "mean coordination number": {"bar": "missed, with an error in a change of 13% (15% among films), against a bar of 10% and 69% for predicting no change", "least_change_taken_as_resolved": "17%"}}}, "atoms_in_the_cell": {"Ca": 10, "Ge": 6, "O": 64, "Si": 21}, "density_g_per_cm3": 2.966, "youngs_modulus_gpa": 71.074, "mean_coordination": 4.676, "mean_bond_length_angstrom": 1.925, "formation_energy_ev_per_atom": -2.877, "static_dielectric_constant": 6.486, "refractive_index": 1.612, "tauc_gap_ev": 5.464, "bulk_modulus_gpa": 45.731, "shear_modulus_gpa": 28.637, "electronic_dielectric_constant": 2.559, "hse06_gap_between_levels_at_gamma_ev": 5.192, "failures": [], "structure_from_the_learned_potential": {"cubic_cell_side_angstrom": 11.291, "positions_angstrom": {"Ca": [[5.259, 11.179, 4.063], [2.037, 9.118, 2.425], [10.087, 7.071, 0.653], [2.727, 5.483, 1.37], [4.585, 11.187, 0.745], [10.624, 8.117, 4.342], [8.662, 3.913, 0.682], [5.088, 3.256, 3.103], [10.366, 10.567, 0.935], [5.98, 5.538, 11.288]], "Ge": [[2.305, 6.86, 6.875], [1.373, 2.316, 0.4], [9.609, 2.509, 3.534], [8.315, 7.139, 6.901], [11.194, 0.928, 9.48], [2.398, 0.917, 2.596]], "O": [[8.65, 3.408, 4.695], [10.688, 1.453, 4.36], [8.812, 10.863, 4.792], [0.517, 6.111, 2.334], [0.57, 7.127, 7.067], [7.066, 2.987, 2.103], [4.377, 3.952, 0.768], [1.46, 2.376, 2.149], [3.941, 3.851, 9.541], [0.988, 4.332, 4.285], [10.762, 2.752, 9.332], [7.851, 1.487, 0.107], [9.464, 6.951, 8.18], [2.445, 8.644, 10.001], [10.144, 5.01, 10.849], [6.028, 9.196, 0.473], [2.587, 6.196, 5.317], [9.008, 1.343, 2.355], [2.953, 3.5, 5.653], [7.333, 10.233, 9.746], [1.194, 3.944, 11.015], [0.344, 10.37, 9.992], [7.86, 5.995, 1.154], [3.001, 5.687, 7.973], [3.432, 4.771, 3.338], [0.583, 8.662, 0.68], [2.146, 0.059, 4.101], [6.732, 7.584, 7.426], [4.07, 1.318, 2.562], [4.901, 8.566, 9.083], [0.062, 1.252, 11.274], [5.354, 1.807, 10.649], [8.806, 9.005, 0.258], [9.604, 0.301, 9.172], [4.965, 3.961, 7.153], [0.252, 5.206, 8.723], [5.391, 5.932, 8.98], [10.112, 5.657, 4.429], [7.25, 1.387, 8.843], [2.997, 8.378, 7.36], [6.415, 9.877, 5.344], [2.146, 11.048, 1.34], [3.663, 1.664, 7.398], [10.307, 3.837, 2.565], [8.085, 10.62, 7.291], [9.157, 7.58, 2.765], [4.322, 9.403, 2.377], [10.79, 10.251, 3.126], [5.136, 2.088, 5.151], [1.618, 8.84, 4.669], [7.074, 3.754, 10.314], [2.419, 10.808, 6.51], [1.296, 1.048, 8.412], [8.753, 8.469, 5.834], [2.935, 1.865, 11.024], [0.067, 7.672, 9.694], [3.437, 10.699, 8.79], [7.541, 5.642, 3.719], [7.06, 7.573, 10.075], [8.231, 5.536, 6.235], [4.43, 7.04, 1.04], [6.487, 0.303, 2.124], [11.275, 10.598, 5.638], [6.443, 7.734, 2.625]], "Si": [[8.09, 11.279, 8.745], [3.409, 9.075, 8.769], [2.534, 4.689, 4.65], [7.893, 9.977, 5.814], [7.776, 6.811, 2.56], [11.045, 6.715, 8.427], [6.914, 2.18, 10.215], [4.164, 2.927, 10.841], [11.174, 4.187, 9.948], [1.554, 10.329, 5.25], [4.248, 2.727, 6.296], [5.253, 8.291, 1.672], [2.667, 0.459, 7.791], [11.196, 5.03, 3.33], [7.392, 9.036, 10.844], [6.008, 7.442, 8.844], [10.353, 11.137, 4.399], [4.325, 4.841, 8.337], [7.457, 1.473, 1.73], [8.611, 5.038, 4.753], [0.881, 8.927, 10.403]]}}, "structure_relaxed_by_dft": {"cubic_cell_side_angstrom": 11.111, "positions_angstrom": {"Ca": [[5.134, 10.986, 3.93], [1.967, 8.94, 2.5], [9.875, 6.947, 0.723], [2.602, 5.374, 1.344], [4.365, 11.015, 0.547], [10.502, 7.634, 4.382], [8.558, 3.808, 0.512], [5.072, 3.233, 3.012], [10.319, 10.402, 1.101], [5.848, 5.496, 11.108]], "Ge": [[2.17, 7.211, 6.418], [1.266, 2.299, 0.395], [9.412, 2.228, 3.398], [8.191, 6.846, 6.839], [10.992, 0.933, 9.29], [2.319, 0.904, 2.589]], "O": [[8.484, 3.07, 4.636], [10.663, 1.246, 4.114], [8.875, 10.596, 4.889], [0.423, 5.913, 2.344], [0.394, 7.134, 6.756], [7.086, 2.859, 2.076], [4.268, 3.915, 0.648], [1.41, 2.378, 2.137], [3.606, 4.002, 9.259], [0.929, 3.994, 4.176], [10.594, 2.765, 9.119], [7.692, 1.524, 11.054], [9.315, 6.797, 8.153], [2.563, 8.711, 10.191], [9.971, 5.049, 10.556], [5.889, 9.015, 0.484], [2.179, 6.118, 5.023], [8.845, 1.025, 2.222], [2.88, 3.512, 5.706], [7.236, 10.206, 9.703], [1.142, 3.952, 10.871], [0.337, 10.269, 9.923], [7.714, 5.813, 1.189], [3.076, 6.037, 7.488], [3.357, 4.611, 3.291], [0.542, 8.469, 0.75], [2.271, 10.93, 4.003], [6.59, 7.357, 7.243], [3.977, 1.316, 2.452], [4.851, 8.581, 8.804], [10.992, 1.317, 11.107], [5.174, 1.874, 10.245], [8.688, 8.912, 0.368], [9.495, 0.295, 8.688], [4.974, 4.118, 7.022], [0.405, 5.185, 8.494], [5.2, 5.964, 8.95], [9.888, 5.321, 4.384], [7.119, 1.398, 8.511], [2.506, 8.567, 7.561], [6.4, 9.611, 4.99], [1.887, 10.887, 1.342], [3.802, 1.869, 7.522], [10.067, 3.593, 2.434], [7.744, 10.2, 7.199], [8.949, 7.356, 2.863], [4.191, 9.293, 2.368], [10.855, 9.742, 3.314], [5.067, 2.128, 5.081], [2.041, 8.603, 5.074], [6.939, 3.784, 9.999], [2.821, 10.924, 6.433], [1.304, 1.074, 8.243], [8.646, 8.153, 5.734], [2.795, 1.859, 10.742], [0.262, 7.625, 9.45], [3.46, 10.732, 8.909], [7.312, 5.371, 3.754], [7.004, 7.536, 9.881], [8.11, 5.207, 6.253], [4.246, 6.928, 1.045], [6.27, 0.248, 1.885], [0.279, 10.455, 5.759], [6.245, 7.5, 2.644]], "Si": [[7.931, 11.087, 8.516], [3.338, 9.103, 8.814], [2.406, 4.563, 4.577], [7.796, 9.647, 5.675], [7.579, 6.577, 2.624], [10.937, 6.677, 8.219], [6.747, 2.214, 9.861], [3.974, 2.984, 10.48], [11.032, 4.204, 9.706], [1.844, 10.195, 5.41], [4.262, 2.825, 6.264], [5.102, 8.148, 1.686], [2.799, 0.654, 7.821], [10.959, 4.735, 3.259], [7.292, 8.956, 10.734], [5.911, 7.401, 8.688], [10.414, 10.779, 4.483], [4.151, 5.013, 8.096], [7.332, 1.354, 1.558], [8.403, 4.702, 4.748], [0.924, 8.834, 10.331]]}}, "run_times": ["melt and quench on the learned potential PET-MAD-S 1.6 (with VASP's single points, to correct its pressure), 6 runs (101 atoms): 4,548 to 9,800 s each on 4 vCPUs (AMD EPYC, Intel Xeon).", "r²SCAN+rVV10 relaxation in VASP, 6 runs (101 atoms): 623 to 1,255 s each on 16 vCPUs (AMD EPYC, Intel Xeon).", "r²SCAN response to a field in VASP, 4 runs (101 atoms): 2,033 to 2,480 s each on 16 vCPUs (AMD EPYC).", "r²SCAN response to a field in VASP (again, by damped steps, as the Born charges had missed their sum rule), 3 runs (101 atoms): 1,984 to 3,430 s each on 16 vCPUs (AMD EPYC).", "r²SCAN+rVV10 force constants in VASP, 4 runs (101 atoms): 878 to 1,350 s each on 16 vCPUs (AMD EPYC, Intel Xeon).", "r²SCAN+rVV10 elastic constants in VASP, 6 runs (101 atoms): 1,693 to 2,226 s each on 16 vCPUs (AMD EPYC, Intel Xeon).", "HSE06 levels in VASP, 4 runs (101 atoms): 174 to 277 s each on 16 vCPUs (AMD EPYC, Intel Xeon).", "r²SCAN optical spectrum in VASP, 4 runs (101 atoms): 584 to 1,038 s each on 16 vCPUs (AMD EPYC, Intel Xeon)."]}